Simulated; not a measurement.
{"title": "Zn dissolved in ZrSi₂", "series": ["Guests in ZrSi₂, between the sites", "Guests in ZrSi₂, on the Si site", "Guests in ZrSi₂, on the Zr site", "Zn in silicides, between the sites", "Zn in silicides, on a metal's site", "Zn in silicides, on a non-metal's site"], "method": "Plane-wave PAW DFT in our DFT code, in a neutral periodic cell of the ideal crystal, of fixed size, at 0 K, with no zero-point energy or spin–orbit coupling. The learned potential PET-MAD-S 1.6 proposed starting structures, and gives none of the values. r²SCAN relaxed them with quicker settings: a 2×2×2 k-mesh, a smearing of 0.2 eV, coarser grids, larger cores for a host's late metals, and plane waves that fade out around 390 eV. r²SCAN's energies are single points at those structures, on a 5×5×5 mesh (interpolated from a coarser one) with that cutoff at 390 eV and a search for lower electronic and magnetic states, and are extrapolated from a smearing of 0.1 eV to none. PBEsol, RPBE and optB86b-vdW gave single points on the coarse mesh, with spin only where r²SCAN has moments and with those structures stretched to each one's own lattice, and take r²SCAN's correction for the mesh.", "definitions": "A solution energy is that of putting one guest atom in the crystal, and is positive where that costs energy. The guest comes from hexagonal close-packed Zn. A removed host atom goes to a reservoir at either of two limits. Each is where the host meets that pure element (hexagonal close-packed Zr; diamond-cubic Si) or, if that comes first, where the other element's vacancies cost nothing. Each method has its own limits, which are named as in r²SCAN. These are outer bounds, which ignore antisites, the host's other compounds and any that the guest would form. A relaxation volume is by how much the defect would swell the crystal at a fixed shape (which the bulk modulus also assumes), from the cell's pressure. The strain energy is roughly what that swelling would take off the solution energy, and hasn't been taken off. A route's highest saddle includes the making of any vacancy, and so is its activation energy in equilibrium, along its easiest direction. Routes and sites that aren't listed aren't compared, and may be lower.", "known_errors": "These solution energies haven't been checked against measurements. Interstitials' barriers in compounds haven't been checked against measurements. In compounds, activation energies were on average 51% off the measured ones, and 9 of 10 were too high. That misses our mark for the values. In tests, a final mesh 1.6 times as dense moved 9 solution energies by 0.03 eV on average (0.9% of their size, and 0.06 eV at most). Cells of twice the size moved 15 solution energies by 0.05 eV on average (1.4% of their size, and 0.19 eV at most). VASP in our DFT code's place moved 9 solution energies by 0.01 eV on average (0.3% of their size, and 0.03 eV at most).", "host": {"name": "ZrSi₂", "structure": "ZrSi₂ type (C49)", "space_group": "Cmcm (63)", "r²SCAN lattice constants, Å": [3.688, 14.868, 3.666], "r²SCAN bulk modulus, GPa": 133, "supercell": "120 sites, at least 13.93 Å from their images", "formation energy, eV per atom": {"r²SCAN": -0.66, "PBEsol": -0.76, "RPBE": -0.63, "optB86b-vdW": -0.67}, "r²SCAN mean Bader charges, e": {"Zr": 1.44, "Si": -0.72}, "r²SCAN chemical potentials, in eV from the pure elements'": {"Zr-rich (where Si vacancies cost nothing)": {"Zr": -0.4, "Si": -0.79}, "Si-rich": {"Zr": -1.99, "Si": 0.0}}}, "sites": {"on the Zr site": {"solution energy, eV": {"against pure Zr": {"r²SCAN": 4.23, "PBEsol": 4.22, "RPBE": 3.94, "optB86b-vdW": 4.09}, "Zr-rich (where Si vacancies cost nothing)": {"r²SCAN": 3.82, "PBEsol": 4.22, "RPBE": 3.72, "optB86b-vdW": 4.09}, "Si-rich": {"r²SCAN": 2.24, "PBEsol": 1.94, "RPBE": 2.06, "optB86b-vdW": 2.08}}, "agreement": "r²SCAN, PBEsol, RPBE and optB86b-vdW put its value against pure Zr from 3.94 to 4.23 eV, a spread of 7% of r²SCAN's value.", "in r²SCAN": {"guest's nearest atoms' distances, Å": {"Si": [2.38, 2.57, 2.58, 2.59, 2.59, 2.8]}, "guest's Bader charge, e": 0.34, "guest's Bader volume, Å³": 13.2, "guest's moment, μB": 0.0, "relaxation volume, Å³": 1.0, "those distances in the perfect crystal, Å": {"Si": [2.72, 2.72, 2.72, 2.72, 2.82, 2.82, 2.82, 2.82, 2.98, 2.98]}, "guest's distance from the site, Å": 0.69, "largest move of a host atom, Å": 0.24, "strain energy of the fixed cell, eV": 0.0, "atoms around the guest (x y z from it, Å)": "Si 0.01 -1.84 1.51; Si -1.87 -1.69 -0.49; Si 1.88 -1.69 -0.49; Si -1.81 1.31 1.31; Si 1.82 1.31 1.31; Si 0.01 -1.61 -2.29; Si -1.74 1.24 -2.29; Si 1.76 1.24 -2.29; Zr 0.01 0.46 3.15; Si -1.81 2.80 -0.51; Si 1.83 2.80 -0.51"}}, "on the Si site": {"solution energy, eV": {"against pure Si": {"r²SCAN": 0.04, "PBEsol": 0.27, "RPBE": 0.17, "optB86b-vdW": 0.16}, "Zr-rich (where Si vacancies cost nothing)": {"r²SCAN": -0.75, "PBEsol": -0.87, "RPBE": -0.66, "optB86b-vdW": -0.85}, "Si-rich": {"r²SCAN": 0.04, "PBEsol": 0.27, "RPBE": 0.17, "optB86b-vdW": 0.16}}, "agreement": "r²SCAN, PBEsol, RPBE and optB86b-vdW put its value against pure Si from 0.04 to 0.27 eV.", "in r²SCAN": {"guest's nearest atoms' distances, Å": {"Si": [2.38, 2.38], "Zr": [2.75, 2.75, 2.75, 2.75, 3.07, 3.07]}, "guest's Bader charge, e": -0.57, "guest's Bader volume, Å³": 16.2, "guest's moment, μB": 0.0, "relaxation volume, Å³": 1.4, "those distances in the perfect crystal, Å": {"Si": [2.39, 2.39], "Zr": [2.72, 2.72, 2.72, 2.72, 2.98, 2.98]}, "guest's distance from the site, Å": 0.09, "largest move of a host atom, Å": 0.08, "strain energy of the fixed cell, eV": 0.0, "atoms around the guest (x y z from it, Å)": "Si 0.00 1.55 -1.81; Si 0.00 1.55 1.81; Zr 1.87 -0.71 -1.88; Zr -1.87 -0.71 -1.88; Zr 1.87 -0.71 1.88; Zr -1.87 -0.71 1.88; Zr -1.85 2.45 0.00; Zr 1.85 2.45 0.00; Si 0.00 -2.83 -1.84; Si 0.00 -2.83 1.84; Si -1.84 -2.83 0.00; Si 1.84 -2.83 0.00", "each Wyckoff site's energy over the lowest, with the quicker settings, eV": [["4c", 0.0], ["4c", 0.02]]}}, "added, as an interstitial": {"solution energy, eV": {"r²SCAN": 2.05, "PBEsol": 2.1, "RPBE": 2.17, "optB86b-vdW": 2.15}, "agreement": "r²SCAN, PBEsol, RPBE and optB86b-vdW put it from 2.05 to 2.17 eV, a spread of 6% of r²SCAN's value.", "in r²SCAN": {"form": "The guest lies off the sites, 2.04 Å from the nearest.", "guest's nearest atoms' distances, Å": {"Si": [2.31, 2.33, 2.33, 2.34, 2.34], "Zr": [2.9, 2.9, 2.9, 2.9, 2.98]}, "guest's Bader charge, e": -0.4, "guest's Bader volume, Å³": 12.7, "guest's moment, μB": 0.0, "relaxation volume, Å³": 15.4, "atoms around the guest (x y z from it, Å)": "Si 0.00 -2.31 0.00; Si 0.00 0.94 2.13; Si 0.00 0.94 -2.13; Si -2.14 0.95 0.00; Si 2.14 0.95 0.00; Zr -1.85 -1.25 -1.85; Zr 1.85 -1.25 -1.85; Zr -1.85 -1.25 1.85; Zr 1.85 -1.25 1.85; Zr 0.00 2.98 0.00", "strain energy of the fixed cell, eV": 0.05}}}, "compared": {"Zr-rich (where Si vacancies cost nothing)": {"lowest of these sites": {"r²SCAN": "Si site", "PBEsol": "Si site", "RPBE": "Si site", "optB86b-vdW": "Si site"}, "each route's highest saddle over the guest on its lowest site, eV": {"as an interstitial": {"r²SCAN": 4.33, "PBEsol": 4.5, "RPBE": 4.23, "optB86b-vdW": 4.53}, "by Si vacancies": {"r²SCAN": 1.48, "PBEsol": 1.48, "RPBE": 1.33, "optB86b-vdW": 1.41}}, "lowest of these routes": {"r²SCAN": "by Si vacancies", "PBEsol": "by Si vacancies", "RPBE": "by Si vacancies", "optB86b-vdW": "by Si vacancies"}}, "Si-rich": {"lowest of these sites": {"r²SCAN": "Si site", "PBEsol": "Si site", "RPBE": "Si site", "optB86b-vdW": "Si site"}, "each route's highest saddle over the guest on its lowest site, eV": {"as an interstitial": {"r²SCAN": 3.54, "PBEsol": 3.36, "RPBE": 3.4, "optB86b-vdW": 3.53}, "by Si vacancies": {"r²SCAN": 2.27, "PBEsol": 2.62, "RPBE": 2.16, "optB86b-vdW": 2.41}}, "lowest of these routes": {"r²SCAN": "by Si vacancies", "PBEsol": "by Si vacancies", "RPBE": "by Si vacancies", "optB86b-vdW": "by Si vacancies"}}}, "run_times": ["r²SCAN relaxation of the perfect supercell, in our DFT code (120 atoms): 83 s on 16 vCPUs (AMD EPYC).", "r²SCAN single points at the full cutoff, on the fine mesh with a search for lower electronic states, and on the coarse mesh, in our DFT code, 7 runs (120 to 121 atoms): 27 to 34 s each on one H100.", "single points in PBEsol, RPBE, optB86b-vdW, in our DFT code, 4 runs (120 to 121 atoms): 9 to 20 s each on one H100.", "relaxations of a reference crystal or molecule in each functional, in our DFT code, 8 runs (2 to 8 atoms): 5 to 55 s each on 8 vCPUs (AMD EPYC).", "a search for single sites' forms with the learned potential PET-MAD-S 1.6, which only proposes structures, 2 runs (120 atoms): 143 to 242 s each on 4 vCPUs (AMD EPYC).", "r²SCAN relaxations of one site, in our DFT code, 2 runs (120 atoms): 140 to 145 s each on 8 vCPUs (AMD EPYC 9755).", "a search for forms and paths with the learned potential PET-MAD-S 1.6, which only proposes structures, 2 runs (121 atoms): 1,208 to 1,627 s each on 8 vCPUs (AMD EPYC).", "a stretch of the search for the lowest path, which is many r²SCAN relaxations and elastic bands, in our DFT code (121 atoms): 119 s on one H100."]}